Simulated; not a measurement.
{"formula": "Sc3MnRh4", "space_group": "P4/mmm", "property": "magnetic ground state among collinear orders", "method": {"name": "r²SCAN", "program": "dft", "known_error": "On metals of V to Ni other than oxides and halides in our tests, it told rightly whether a magnet has a net moment or is an antiferromagnet in 82 of 96, made strong magnets' net moments 14% too large on average, and gave moments to 13 of 22 that have no magnetic order. Its competing phases and elements may have used any of our builds. Put on one zero, their energies agreed within 0.13 meV per atom in nine of ten, but about one magnetic run in fifty ended in another state."}, "notes": ["The moments are spins alone, and a site's is that within a sphere whose radius is about 0.4 of its atom's shortest bond.", "A label such as Sc2 counts that element's sites, in the structure's order.", "The polarisation is averaged over about 0.1 eV.", "Moments that are too large can reverse the polarisation's sign, as they do in iron.", "In our tests r²SCAN made most magnetic metals' net moments too large, a few by over half. A weak moment can be several times too large, and even a large one may not be real."], "caution": "Some of these results are doubtful; see the notes after them.", "values": {"magnetic_order": "ferromagnetic", "kind_of_order_is_decided_in_this_method": true, "net_moment_μB_per_formula_unit": 4.64, "magnetisation_T": 0.42, "site_moments_μB": {"Sc2": -0.04, "Mn": 4.07, "Rh2": 0.35}, "spin_polarisation_at_fermi_level_percent": 13, "list_of_orders": [{"order": "parallel spins", "energy_meV_per_magnetic_atom": 0}, {"order": "spins opposed in none of the Mn–Mn pairs at 3.18 Å, none at 4.50 Å and half at 12.58 Å", "energy_meV_per_magnetic_atom": 9.9}, {"order": "spins opposed in none of the Mn–Mn pairs at 3.18 Å, none at 4.50 Å and all at 12.58 Å", "energy_meV_per_magnetic_atom": 19.0}, {"order": "spins opposed in half of the Mn–Mn pairs at 3.18 Å, half at 4.50 Å and none at 12.58 Å", "energy_meV_per_magnetic_atom": 29}, {"order": "spins opposed in all of the Mn–Mn pairs at 3.18 Å, none at 4.50 Å and all at 12.58 Å", "energy_meV_per_magnetic_atom": 64}]}, "structure": {"cell": {"a": 3.183, "c": 12.568}, "sites": [["Sc", "1a", 0, 0, 0], ["Sc", "2g", 0, 0, 0.2589], ["Mn", "1b", 0, 0, 0.5], ["Rh", "2h", 0.5, 0.5, 0.1275], ["Rh", "2h", 0.5, 0.5, 0.3814]], "relaxed_in": "r²SCAN", "starting_structure": "a calculated one from the Alexandria database"}, "ground_state": {"method": "r²SCAN", "program": "dft", "energy_above_hull_meV_per_atom": 26}, "notes_on_the_results": {"notes": ["By their coarse meshes of k-points, the list's energies can be several meV off.", "Another structure of this formula, one built by analogy with a form of Sc₃Rh₄Ga, in space group R-3m, lies 23 meV per atom below the crystal.", "This is the lowest state found from nine collinear starts. The list's distances and energies, per Mn, are from rougher runs with fewer k-points, on the structure relaxed from parallel spins. With the two compared states relaxed and with the full k-points, the best other state of short period (spins opposed in none of the pairs at 3.18 Å, none at 4.50 Å and all at 12.58 Å) lies 18.9 meV per Mn higher. An order that turns over less often, as with two layers up and two down, or unevenly, as with one spin in four, lies closer to parallel spins, at +10.7 meV per Mn with the full k-points, but isn't counted as the best other state. The list leaves out further states, from +42 up."]}}